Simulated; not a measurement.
{"formula": "RhCuAl2", "space_group": "P4/mmm", "property": "relaxed structure and formation energy", "method": {"name": "r²SCAN", "program": "dft", "known_error": "On alloys and other crystals with few anions or none in our tests, it missed measured formation enthalpies by 0.05 eV per atom and volumes by 1.5% on average. Its competing phases and elements may have used any of our builds. Put on one zero, their energies agreed within 0.13 meV per atom in nine of ten, but about one magnetic run in fifty ended in another state."}, "notes": ["A learned potential took the relaxation's first steps, and DFT finished it. No distortion of lower symmetry was looked for, except any that an order of spins or orbitals brings, so the crystal may be unstable against one.", "The hull is built from a list of measured and predicted phases of these elements, in the same method. Most of those were relaxed by a learned potential and then loosely by DFT, which in a few left the potential's cell as it was.", "In our tests the cohesive energies of 22 transition metals missed by 0.4 eV per atom on average, and a compound carries its elements' errors in proportion.", "The states at the Fermi level are averaged over about 0.1 eV.", "The formation energy is relative to fcc Rh, fcc Cu and fcc Al."], "values": {"formation_energy_eV_per_atom": -0.691, "energy_above_hull_meV_per_atom": 63, "cohesive_energy_eV_per_atom": 4.82, "band_gap_eV": 0.0, "states_at_fermi_level_per_eV_per_atom": 0.33, "unenhanced_sommerfeld_coefficient_mJ_per_K2_per_mol_of_atoms": 0.78, "density_g_per_cm3": 6.98, "volume_Å3_per_atom": 13.12, "magnetic_order": "none", "dimensions_of_bonding": 3, "is_polar": false, "nearest_neighbours_Å": {"Cu–Al": 2.57, "Rh–Al": 2.57}, "neighbours": {"Rh": "8 Al at 2.57 Å, 4 Cu at 2.96 Å and 2 Rh at 2.99 Å", "Cu": "8 Al at 2.57 Å, 4 Rh at 2.96 Å and 2 Cu at 2.99 Å", "Al": "4 Rh at 2.57 Å, 4 Cu at 2.57 Å and 6 Al (4 at 2.96 and 2 at 2.99 Å)"}, "lowest_mixture_of_other_formulas": [{"formula": "RhCu2Al4", "space_group": "Cmmm", "share_of_atoms": 0.461, "formation_energy_eV_per_atom": -0.533, "structure_is_by_analogy": true}, {"formula": "RhAl", "space_group": "Pm-3m", "share_of_atoms": 0.368, "formation_energy_eV_per_atom": -1.167, "structure_is_from": "the Materials Project"}, {"formula": "Cu9Al4", "space_group": "P-43m", "share_of_atoms": 0.171, "formation_energy_eV_per_atom": -0.23, "structure_is_from": "the Materials Project"}], "energy_above_that_mixture_meV_per_atom": 24}, "structure": {"cell": {"a": 4.191, "c": 2.987}, "sites": [["Rh", "1a", 0, 0, 0], ["Cu", "1c", 0.5, 0.5, 0], ["Al", "2e", 0, 0.5, 0.5]], "relaxed_in": "r²SCAN", "before_relaxation": {"source": "a calculated one from the Alexandria database", "space_group": "P4/mmm", "cell": {"a": 4.223, "c": 3.026}, "sites": [["Rh", "1a", 0, 0, 0], ["Cu", "1c", 0.5, 0.5, 0], ["Al", "2e", 0, 0.5, 0.5]]}}, "notes_on_the_results": {"notes": ["The crystal lies 63 meV per atom above another structure of this formula, one built by analogy with a form of IrCuAl₂, in space group Cmme. That structure has a formation energy of −0.754 eV per atom and 13.2 Å³ per atom, and is listed with 8 atoms in its primitive cell. On its own mesh of k-points, that structure's gap is zero in r²SCAN.", "No lower state came from starting with parallel or opposed spins."]}, "run_times": {"relaxation_and_ground_state": ["The learned potential PET-MAD, first guess at the structure, which DFT may not use (4 atoms): 12 s on 4 vCPUs (AMD EPYC).", "r²SCAN single point, 10 runs: from 4 s (4 atoms, 160 k-points, spin-polarised) to 26 s (8 atoms, 288 k-points, spin-polarised, light settings) on 4 vCPUs (Intel Xeon), summing to 93 s.", "r²SCAN relaxation (4 atoms, 686 k-points, 5 steps): 17 s on 4 vCPUs (Intel Xeon).", "r²SCAN relaxation (4 atoms, 3,872 k-points, 6 steps): 13 s on 16 vCPUs (AMD EPYC).", "r²SCAN single point with band energies (4 atoms, 800 k-points, bands at 354 k-points): 11 s on 4 vCPUs (Intel Xeon).", "Together these used 12 vCPU-minutes."]}}